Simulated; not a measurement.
{"formula": "C6H8ClN3O2", "space_group": "P2_1/c", "property": "relaxed structure and formation energy", "method": {"name": "r²SCAN+rVV10", "program": "dft", "known_error": "On molecular and organic crystals with hydrogen in our tests, none with a Hubbard U, it put 14 formation energies 0.1 eV per atom below their measured enthalpies, and made volumes 5% too small, on average. Its competing phases and elements may have used any of our builds. Put on one zero, their energies agreed within 0.13 meV per atom in nine of ten, but about one magnetic run in fifty ended in another state."}, "notes": ["The hull is built from a list of measured and predicted phases of these elements, in the same method. Most of those were relaxed by a learned potential and then loosely by DFT, which in a few left the potential's cell as it was.", "The formation energy leaves out zero-point energy, which matters with so much hydrogen.", "The cohesive energy is relative to free atoms, and not to free molecules.", "An organic compound can lie far above the hull and still keep, since its bonds change only over high barriers.", "The groups are judged by their atoms' distances, and leave out bonds to metals.", "A label such as C1 counts that element's sites, in the structure's order.", "The formation energy is relative to graphite, H₂ molecules, O₂ molecules, N₂ molecules and Cl₂ molecules.", "Our list of phases has no other structure of this formula, so none was compared.", "In a crystal of molecules, the gap in r²SCAN+rVV10 was typically 35 to 45% narrower than by G₀W₀ in our tests."], "structure": {"cell": {"a": 11.888, "b": 10.669, "c": 6.019, "beta": 97.1}, "sites": [["C", "4e", 0.0591, 0.0827, 0.2555], ["C", "4e", 0.1324, 0.5297, 0.7704], ["C", "4e", 0.1846, 0.7222, 0.7942], ["C", "4e", 0.2812, 0.6507, 0.7881], ["C", "4e", 0.3134, 0.0848, 0.2418], ["C", "4e", 0.3503, 0.0913, 0.0107], ["H", "4e", 0.0264, 0.552, 0.2253], ["H", "4e", 0.0575, 0.1302, 0.0943], ["H", "4e", 0.0855, 0.1511, 0.3866], ["H", "4e", 0.1804, 0.677, 0.3059], ["H", "4e", 0.2607, 0.165, 0.2712], ["H", "4e", 0.389, 0.0856, 0.3646], ["H", "4e", 0.4015, 0.0115, 0.9739], ["H", "4e", 0.3968, 0.1775, 0.9919], ["O", "4e", 0.407, 0.6916, 0.3038], ["O", "4e", 0.4718, 0.6169, 0.8192], ["N", "4e", 0.0935, 0.6469, 0.7843], ["N", "4e", 0.2467, 0.5269, 0.7735], ["N", "4e", 0.3929, 0.6931, 0.8045], ["Cl", "4e", 0.2295, 0.0914, 0.7964]], "relaxed_in": "r²SCAN+rVV10", "before_relaxation": {"source": "a measured one from the Crystallography Open Database", "space_group": "P2_1/c", "cell": {"a": 12.098, "b": 11.007, "c": 6.295, "beta": 97.89}, "sites": [["C", "4e", 0.0656, 0.0915, 0.2564], ["C", "4e", 0.1354, 0.5197, 0.7755], ["C", "4e", 0.1829, 0.7069, 0.8068], ["C", "4e", 0.2781, 0.6421, 0.7964], ["C", "4e", 0.3171, 0.0836, 0.235], ["C", "4e", 0.3503, 0.0833, 0.0133], ["H", "4e", 0.008, 0.572, 0.2133], ["H", "4e", 0.0612, 0.1231, 0.1134], ["H", "4e", 0.0984, 0.1513, 0.3569], ["H", "4e", 0.1795, 0.7091, 0.3202], ["H", "4e", 0.276, 0.1576, 0.2543], ["H", "4e", 0.3839, 0.0839, 0.3395], ["H", "4e", 0.3937, 0.0109, 0.9948], ["H", "4e", 0.3969, 0.1534, 0.9968], ["O", "4e", 0.3991, 0.7011, 0.3181], ["O", "4e", 0.467, 0.6165, 0.8238], ["N", "4e", 0.0949, 0.6317, 0.7949], ["N", "4e", 0.2482, 0.5211, 0.776], ["N", "4e", 0.3878, 0.6872, 0.8133], ["Cl", "4e", 0.2306, 0.087, 0.8115]]}}, "values": {"formation_energy_eV_per_atom": -0.147, "energy_above_hull_meV_per_atom": 409, "cohesive_energy_eV_per_atom": 4.46, "band_gap_eV": 2.57, "gap_is_direct": false, "least_direct_gap_eV": 2.58, "density_g_per_cm3": 1.66, "volume_Å3_per_atom": 9.47, "magnetic_order": "none", "covalent_groups_of_non_metals_per_formula_unit": {"C6H8ClN3O2": 1}, "dimensions_of_bonding": 0, "is_polar": false, "nearest_neighbours_Å": {"C–H": 1.08, "O–N": 1.24, "C–N": 1.34, "C–Cl": 1.81}, "neighbours": {"C1": "3 H at 1.09 Å and 1 C at 1.48 Å", "C2 and C4": "2 N at 1.34 to 1.40 Å and 1 C at 1.38 to 1.48 Å", "C3": "1 H at 1.08 Å, 1 N at 1.34 Å and 1 C at 1.38 Å (N–C–C 110°)", "C5": "2 H at 1.09 Å (109° apart), 1 N at 1.46 Å and 1 C at 1.51 Å (N–C–C 112°)", "C6": "2 H at 1.09 Å (110° apart), 1 C at 1.51 Å and 1 Cl at 1.81 Å (C–C–Cl 111°)", "H1, H2, H3, H4, H5, H6, H7 and H8": "1 C at 1.08 to 1.09 Å", "O1 and O2": "1 N at 1.24 Å", "N1": "2 C at 1.34 Å (106° apart)", "N2": "3 C (1 at 1.36, 1 at 1.38 and 1 at 1.46 Å)", "N3": "2 O at 1.24 Å (123° apart) and 1 C at 1.40 Å", "Cl": "1 C at 1.81 Å"}, "lowest_mixture_of_other_formulas": [{"formula": "NH4Cl", "space_group": "P-43m", "share_of_atoms": 0.3, "formation_energy_eV_per_atom": -0.706, "structure_is_from": "the Materials Project"}, {"formula": "C", "share_of_atoms": 0.263}, {"formula": "NH4HCO3", "space_group": "Pccn", "share_of_atoms": 0.25, "formation_energy_eV_per_atom": -0.965, "structure_is_from": "the Materials Project"}, {"formula": "NH4CH2O2N", "space_group": "Ibam", "share_of_atoms": 0.138, "formation_energy_eV_per_atom": -0.731, "structure_is_from": "the Materials Project"}, {"formula": "N2", "space_group": "P4_2/mnm", "share_of_atoms": 0.05, "formation_energy_eV_per_atom": -0.047, "structure_is_from": "the Materials Project"}], "energy_above_that_mixture_meV_per_atom": 409}, "measured": ["Measured at 298 K: a = 12.098 Å, b = 11.007 Å, c = 6.295 Å and β = 97.89° (Pi et al., Acta Crystallographica E, 2005; COD 2206703). The relaxed volume is 8.8% smaller. In the measured cell, the relaxed fractional coordinates put every atom but H within 0.19 Å of its measured place, and every H within 0.37 Å. A measured place of H is often rough, above all where it was found with X-rays, which hardly see H and put it too near the atom that it is bonded to.", "Measured: volume 10.38 Å³/atom (298 K, diffraction)."], "notes_on_the_results": {"notes": ["DFT reaches this structure both by itself and after a learned potential has taken the relaxation's first steps. No distortion of lower symmetry was looked for, except any that an order of spins or orbitals brings, so the crystal may be unstable against one.", "Its volume ends 9% smaller than in the measured structure from which it began. The calculation leaves out thermal and zero-point expansion.", "The strongest bonds, judged by their lengths, form separate C₆H₈O₂N₃Cl groups, and the shortest contact between those is H–H at 2.27 Å. Between atoms other than H it is O–N at 2.99 Å.", "No moments survive from a start with parallel spins.", "The band gap is indirect, from the zone-boundary point k = (0.5, 0, 0) to a point near k = (0.45, 0, −0.25). At their nearest, the two edges' k-points lie 0.27 Å⁻¹ apart. The least direct gap lies at the zone-boundary point k = (0.5, 0, 0). Here k is in the reciprocal axes of the conventional cell."]}, "run_times": {"relaxation_and_ground_state": ["The learned potential PET-MAD, first guess at the structure, which DFT may not use (80 atoms): 63 s on 4 vCPUs (Intel Xeon).", "r²SCAN+rVV10 single point, 2 runs (80 atoms, 12 k-points, spin-polarised): 16 to 18 s each on 16 vCPUs (Intel Xeon).", "r²SCAN+rVV10 relaxation, 4 runs (80 atoms): from 18 s (8 k-points, 10 steps) to 47 s (54 k-points, 2 steps) on 16 vCPUs (Intel Xeon), summing to 2.2 min.", "r²SCAN+rVV10 single point with band energies, 2 runs (80 atoms, 16 k-points): 28 s (bands at 27 k-points) and 39 s (bands at 61 k-points) on 16 vCPUs (Intel Xeon).", "Together these used 66 vCPU-minutes."]}}